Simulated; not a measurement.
{"what": "The passage of one Zn atom through monolayer 1T-ZrS₂ with no defect.", "series": ["Metals through monolayer 1T-ZrS₂ with no defect (the metal changes)", "Zn through openings in monolayer 1T-ZrS₂ (the opening changes)", "Zn through sheets with no defect (the sheet changes)"], "method": "Plane-wave PAW DFT in our DFT code, with a smooth cutoff about 360 eV, Gaussian smearing of 0.01 eV, a dipole correction and a search for lower electronic states at each minimum and top. Structures, and every value that names no other method, are from r²SCAN+rVV10 on Γ alone, at its own lattice constant. The values of HSE06+rVV10, rev-vdW-DF2, RPBE are single points at those structures, and not their own minima or saddles. HSE06's rVV10 has our DFT code's own fitted damping. RPBE has no dispersion. Each value under energies includes the change that r²SCAN+rVV10 gave on a Γ-centred 3×3 k-mesh. The periodic cell is neutral, with one guest, and the sheet free-standing, with no substrate, metal film or field. Energies are static, with no zero-point or thermal terms, and with collinear spin and no spin–orbit coupling.", "search": "The learned potential PET-MAD-S 1.6 proposed the structures: it dropped the atom on up to ten spots of each face (or of one, where they're alike) and put it at 16 random places in the sheet, all within 2.4 Å of the cell's middle, and relaxed 13 ways through, of which 1 had its minima relaxed in DFT. The minima and tops given here were then relaxed in r²SCAN+rVV10, with every atom free and the cell fixed, the tops by a climbing elastic band. The atom was also dropped on any of the usual sites that those lacked in r²SCAN+rVV10 itself. The path is the lowest over all those hops, which may be joined through copies by symmetry. Hops that looked far lower than the highest weren't climbed. No path was tried on which the atom stays behind in place of one of the sheet's, so a lower route may exist.", "lab_check": "The barriers are unchecked, as we found no measured one for a metal's passage through a known opening. Against related measurements, mostly on supported sheets or bulk crystals, r²SCAN+rVV10 missed two of our marks. Taking a top under the free atom's energy plus 0.3 eV as passable, it gave 4 of 5 reported outcomes (3 of them inferred with DFT's help), but not the only one that was blocked, Au at bilayer silica. For K on graphene it gave a binding 46% (0.46 eV) stronger, and a height just over 7% lower, than those on graphite, against marks of 25% and 7%. It met our marks on 6 bond lengths in graphene's holes (1.2% off on average; 4 are EXAFS fits of N-doped carbon powders) and on adatoms' sites and magnetism (5 of 6 right, but not Co's site).", "known_errors": "The search can miss a lower path or minimum. A second one, with other random starts and twice the effort, moved 5 of 58 random cases' barriers by over 0.1 eV: one down by 0.4 eV (53%), and four up by 8 to 14%. Another learned potential led DFT to a barrier over 0.1 eV lower in 2 of 27 (by 4 to 5%), and to such a deeper minimum in 1 of 28 (by 7% of its binding). Cells about twice as large moved 10 barriers by 0.05 eV on average (1.5% of their mean, but 45% of the smallest), and their binding energies by up to 7%, though the cases that depend most on the k-mesh weren't among them. In 4 cases VASP, on the same structures, differed by up to 0.02 eV in the barrier (at most 8%) and up to 0.13 eV in the binding energy (29% of that one).", "definitions": "A minimum counts if the guest has pulled none of the sheet's atoms from its place, or else only where no other was found. A landing is the lowest such one that an atom dropped from that side relaxed into, which can lie within the sheet, or at which the proposed paths stopped at over 1.9 Å from the middle on that side, if the way from there has the same top. A barrier is the path's top over that landing, so it leaves out the energy to get away again afterwards. The binding energy is the free atom's and the empty sheet's, less that of the deepest minimum that counts, which needn't lie on the path. A height is over the sheet's middle plane, as that lies about the atom. The solid metal is hcp Zn.", "doubts": ["Some of these results are doubtful; see the notes after them."], "empty_sheet": {"cell": "Zr16S32", "unstrained_lattice_constant_A": 3.678, "faces_are_alike": true, "widest_straight_channel_radius_to_the_nuclei_A": 1.21, "cell_moment_muB": {"r²SCAN+rVV10": 0.0, "HSE06+rVV10": 0.0, "rev-vdW-DF2": 0.0, "RPBE": 0.0}, "highest_filled_and_lowest_empty_level_from_the_upper_vacuum_eV": {"r²SCAN+rVV10": [-6.78, -5.27], "HSE06+rVV10": [-7.12, -5.12]}}, "free_atom_moment_muB": {"r²SCAN+rVV10": 0.0, "HSE06+rVV10": 0.0, "rev-vdW-DF2": 0.0, "RPBE": 0.0}, "energies": {"barrier_from_above_eV": {"r²SCAN+rVV10": 2.75, "HSE06+rVV10": 2.71, "rev-vdW-DF2": 2.49, "RPBE": 2.54}, "binding_energy_eV": {"r²SCAN+rVV10": 0.33, "HSE06+rVV10": 0.07, "rev-vdW-DF2": -0.05, "RPBE": -0.39}, "top_over_the_free_atom_eV": {"r²SCAN+rVV10": 2.42, "HSE06+rVV10": 2.63, "rev-vdW-DF2": 2.54, "RPBE": 2.93}, "deepest_minimum_over_the_solid_metal_eV": {"r²SCAN+rVV10": 1.36}, "top_over_the_solid_metal_eV": {"r²SCAN+rVV10": 4.1}}, "agreement": {"barrier_from_above": "The 4 functionals span 0.26 eV (9% of r²SCAN+rVV10's value), and agree on the sign.", "binding_energy": "The 4 functionals span 0.72 eV (218% of r²SCAN+rVV10's value), and differ in sign.", "top_over_the_free_atom": "The 4 functionals span 0.51 eV (21% of r²SCAN+rVV10's value), and agree on the sign."}, "rates": {"about": "log₁₀ of the passages a second of an atom at the upper landing, by Arrhenius's law with an assumed, and not calculated, attempt frequency of 10¹³ per second. It leaves out getting away on the far side, and the atom's leaving by easier ways.", "at_100_C": {"r²SCAN+rVV10": -24.1, "HSE06+rVV10": -23.6, "rev-vdW-DF2": -20.6, "RPBE": -21.3, "spread_in_decades": 3.5}, "at_400_C": {"r²SCAN+rVV10": -7.6, "HSE06+rVV10": -7.3, "rev-vdW-DF2": -5.6, "RPBE": -6.0, "spread_in_decades": 1.9}}, "landing_from_above": {"height_A": 2.21, "nearest_neighbours_A": {"S": [2.23, 2.23, 2.23]}, "guest_hirshfeld_moment_muB": 0.03, "guest_bader_charge_e": 0.95, "largest_move_of_a_sheet_atom_A": 0.2, "cell_moment_muB": {"r²SCAN+rVV10": 2.0, "HSE06+rVV10": 2.0, "rev-vdW-DF2": 2.0, "RPBE": 2.0}, "about_the_moments": "On the finer k-mesh r²SCAN+rVV10 gives the cell 0.0 μB, so these moments, and the splitting of any levels, come partly from the coarser one.", "highest_filled_and_lowest_empty_level_from_the_upper_vacuum_eV": {"r²SCAN+rVV10": [-5.05, -4.98], "HSE06+rVV10": [-5.06, -4.81]}}, "top_of_the_path": {"height_A": 0.03, "nearest_neighbours_A": {"S": [2.16, 2.33, 2.33], "Zr": [2.56, 2.77, 2.77]}, "guest_hirshfeld_moment_muB": 0.05, "guest_bader_charge_e": 0.68, "sheet_bonds_opened": ["S–Zr from 2.57 to 4.51 Å"], "largest_move_of_a_sheet_atom_A": 1.23, "cell_moment_muB": {"r²SCAN+rVV10": 2.0, "HSE06+rVV10": 2.0, "rev-vdW-DF2": 2.0, "RPBE": 2.0}, "about_the_moments": "On the finer k-mesh r²SCAN+rVV10 gives the cell 0.23 μB, so these moments, and the splitting of any levels, come partly from the coarser one.", "highest_filled_and_lowest_empty_level_from_the_upper_vacuum_eV": {"r²SCAN+rVV10": [-5.37, -5.23], "HSE06+rVV10": [-5.41, -5.08]}, "energy_of_bending_the_sheet_alone_eV": 3.66}, "path": {"about": "From above to below, in r²SCAN+rVV10, without the finer mesh. Energies count from the landing from above, and the images' include the smearing's entropy.", "steps": [{"minimum_eV": 0.0, "height_A": 2.21, "nearest_neighbours_A": {"S": [2.23, 2.23, 2.23]}}, {"hop": "not climbed, as it looked far lower than the highest"}, {"minimum_eV": 0.2, "height_A": 2.63, "nearest_neighbours_A": {"S": [2.25, 2.25, 2.26], "Zr": [2.85]}}, {"hop": "climbed", "top_eV": 2.52, "images_height_A": [2.63, 2.45, 1.86, 0.94, 0.03, -0.77, -1.26, -1.86, -2.21], "images_eV": [0.2, 0.35, 0.8, 1.87, 2.52, 1.88, 1.09, 0.34, 0.0], "images_cell_moment_muB": [2.0, 2.0, 2.0, 2.0, 2.0, 2.0, 2.0, 2.0, 2.0]}, {"minimum_eV": 0.0, "height_A": -2.21, "nearest_neighbours_A": {"S": [2.23, 2.23, 2.23]}}]}, "structures": {"about": "Cartesian positions in Å, from r²SCAN+rVV10, of the guest and of 24 of the sheet's atoms about its way.", "cell": [[14.714, 0.0, 0.0], [-7.357, 12.742, 0.0], [0.0, 0.0, 17.0]], "empty": ["Zr -0.92 1.59 0.00", "S 0.92 0.53 1.44", "S -0.92 -0.53 -1.44", "Zr -2.76 4.78 0.00", "S -0.92 3.72 1.44", "S -2.76 2.65 -1.44", "Zr 0.92 -1.59 0.00", "S 2.76 -2.65 1.44", "S 0.92 -3.72 -1.44", "Zr 2.76 1.59 0.00", "S 4.60 0.53 1.44", "S 2.76 -0.53 -1.44", "Zr 0.92 4.78 0.00", "S 2.76 3.72 1.44", "S 0.92 2.65 -1.44", "Zr 4.60 -1.59 0.00", "S 4.60 2.65 -1.44", "Zr -4.60 1.59 0.00", "S -2.76 0.53 1.44", "S -4.60 -0.53 -1.44", "Zr -0.92 -4.78 0.00", "Zr -2.76 -1.59 0.00", "S -0.92 -2.65 1.44", "S -2.76 -3.72 -1.44"], "landing_from_above": ["Zn -0.92 -0.53 2.17", "Zr -0.91 1.68 -0.17", "S 0.92 0.53 1.48", "S -0.91 -0.53 -1.48", "Zr -2.76 4.80 0.00", "S -0.92 3.67 1.41", "S -2.80 2.66 -1.46", "Zr 0.99 -1.63 -0.16", "S 2.72 -2.63 1.42", "S 0.90 -3.76 -1.46", "Zr 2.84 1.64 0.01", "S 4.58 0.51 1.49", "S 2.79 -0.49 -1.47", "Zr 0.93 4.80 0.00", "S 2.73 3.71 1.48", "S 0.97 2.65 -1.48", "Zr 4.62 -1.60 0.00", "S 4.62 2.67 -1.40", "Zr -4.68 1.64 0.01", "S -2.76 0.52 1.49", "S -4.62 -0.49 -1.47", "Zr -0.92 -4.87 0.02", "Zr -2.84 -1.64 -0.17", "S -0.93 -2.65 1.49", "S -2.73 -3.76 -1.47"], "top_of_the_path": ["Zn 0.46 0.80 0.16", "Zr -1.49 1.92 -1.04", "S 1.32 0.30 2.09", "S -0.72 -0.52 -1.35", "Zr -2.88 4.89 -0.21", "S -1.10 3.51 0.95", "S -3.34 2.99 -2.06", "Zr 1.15 -1.85 0.58", "S 3.01 -2.86 1.76", "S 0.96 -3.60 -1.22", "Zr 3.10 1.52 0.58", "S 4.90 0.42 1.76", "S 2.72 -0.51 -0.98", "Zr 0.86 4.79 -0.06", "S 2.66 3.81 1.55", "S 1.01 2.47 -1.35", "Zr 4.73 -1.67 0.14", "S 4.52 2.56 -1.22", "Zr -4.76 1.64 -0.21", "S -2.67 0.79 0.95", "S -4.60 -0.56 -1.60", "Zr -0.94 -4.76 0.10", "Zr -2.80 -1.55 -0.07", "S -1.05 -2.62 1.55", "S -2.69 -3.70 -1.46"]}, "notes_on_the_results": {"doubts": ["The finer k-mesh moved r²SCAN+rVV10's binding energy from 0.57 to 0.33 eV, so it probably depends on the cell's size too. On that mesh the guest leaves a band partly filled, which at this coverage costs an energy that a lone atom wouldn't pay."]}, "run_times": ["relaxation with r²SCAN+rVV10 in our DFT code (3 atoms): 7 s on 8 vCPUs (AMD EPYC).", "starting structures, relaxed by the learned potential PET-MAD-S 1.6 (48 atoms): 31 s on 4 vCPUs (AMD EPYC).", "r²SCAN+rVV10 relaxations in our DFT code, with searches for lower electronic states, 6 runs (48 to 49 atoms): 28 to 640 s each on 16 vCPUs (AMD EPYC, AMD EPYC 9755, Intel Xeon).", "a search for resting places and paths, by the learned potential PET-MAD-S 1.6 (49 atoms): 472 s on 8 vCPUs (AMD EPYC).", "r²SCAN+rVV10 climbing elastic band in our DFT code, with a search for lower electronic states at its top (49 atoms): 997 s on 16 vCPUs (Intel Xeon).", "single points in our DFT code, with searches for lower electronic states, by r²SCAN+rVV10, rev-vdW-DF2, RPBE, 4 runs (1 to 49 atoms): 23 to 3,204 s each on 16 vCPUs (AMD EPYC, Intel Xeon).", "HSE06+rVV10 single point in our DFT code, started from r²SCAN+rVV10's, with searches for lower electronic states, 2 runs (49 atoms): 36 to 47 s each on one H100.", "single points in our DFT code, with searches for lower electronic states, by r²SCAN+rVV10 (48 atoms): 37 s on 16 vCPUs (Intel Xeon).", "HSE06+rVV10 single point in our DFT code, started from r²SCAN+rVV10's, with searches for lower electronic states, 2 runs (1 to 48 atoms): 17 to 18 s each on one H200.", "r²SCAN+rVV10 relaxation of the solid metal in our DFT code (2 atoms): 17 s on 8 vCPUs (AMD EPYC)."]}